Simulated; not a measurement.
{"title": "CH₃Cl breaking its C–Cl bond, on bare tetragonal SrTiO₃(001), TiO₂-ended", "sort": "an etchant's dissociation", "process": "chemical etching, by neutral molecules or atoms in a vacuum, with no ions, light or solvent", "equation": "the surface + CH₃Cl(g) → CH₃ (on 1 O) + Cl (on 1 Ti)", "notation": "A star marks an atom that is bound to the rest of the solid, a dot a dangling bond, and (g) one molecule or atom in the gas.", "surface": "bare tetragonal SrTiO₃(001), TiO₂-ended.", "molecules": ["CH₃Cl, chloromethane"], "series": [{"series": "A molecule breaks one of its bonds on a bare surface (the surface: bare tetragonal SrTiO₃(001), TiO₂-ended)", "what_changes": "the etchant", "here": "CH₃Cl"}, {"series": "A molecule breaks one of its bonds on a bare surface (the etchant: CH₃Cl)", "what_changes": "the surface and its site", "here": "bare tetragonal SrTiO₃(001), TiO₂-ended"}], "method": {"slab": "The slab was cut from the bulk crystal, with 5 planes, of which the lowest 2 are held. Its back is bare and relaxed. For this record DFT relaxed all but the 40 held atoms of the slab's 104 (Sr₁₆Ti₂₄O₆₄), in a periodic cell of 11.00 by 11.00 Å at 90° (1.21 nm²) that is 25 Å high.", "dft": "Plane-wave PAW DFT, with a cutoff of 540 eV (around which the plane waves fade out), a 2×2 mesh of k-points shifted from Γ by 0.5 and 0.5 of a step, Gaussian smearing of 0.01 eV and a dipole correction. Each gas is one molecule in a box, at the same cutoff. Structures were converged on r²SCAN+rVV10's own forces, to 0.03 eV/Å unless a doubt says otherwise, by our optimiser, in which a learned potential only chooses the next point. Each energy is then a single point with a search for lower electronic states, magnetic ones included. The values in HSE06-D3(BJ), rev-vdW-DF2, RPBE and ωB97M-V are such single points on r²SCAN+rVV10's structures, and not those methods' own minima or saddles. RPBE has no dispersion term, so can put a state that dispersion binds, as it does a large adsorbed molecule, far too high.", "search": "Paths were searched with the potential PET-MAD (PET-MAD-S 1.6, learned from r²SCAN without spin), with D3(BJ) added. From 2 choices of reacting atoms it relaxed 99 poses with the bonds half made, tried to climb from 5 of them to saddles, and drove the bonds from 10 other starts, and found 15 paths, repeats included. 6 of the lowest paths were then tried in DFT. The record gives one that runs downhill from the gas if there is one, and otherwise the lowest, preferring those without side reactions. Each saddle has a negative curvature in DFT, and was followed down on both sides. A lower path, or another reaction altogether, may exist. Any barrier between the gas and the path's start wasn't searched for in DFT. Beside those counts, a second search from 24 new starts, with another learned potential, offered DFT two further paths. The path that is given came from it. The lowest product was sought from poses of the whole gas, and then by 428 relaxations in another learned potential, with the fragments set down at random sites or as in like cases' products. DFT relaxed 5 of the forms that those searches gave. The times that are listed leave out those searches' runs on the potentials.", "zero_point_terms": "They are harmonic, from the vibrations of 15 atoms at and around the reacting bonds, with all the others held.", "warnings": "The optimiser's points go through the program's interface for dynamics, which can warn of a trajectory's energy whenever the search jumps to an unrelated structure. A real change of electronic state at a given structure shows against its single point, and is then listed as a doubt."}, "known_errors": ["This sort of step hasn't been checked against measurements. Where 17 saddles from the same search were set against experiments, mostly for small molecules on silicon and metals, r²SCAN+rVV10's energy from the gas was off by 0.38 eV on average (70% of their mean size), and too low in 16.", "In a random 44 steps with a whole barrier, a harder search from another seed moved that by a mean 0.04 eV (3%), and lowered no highest saddle by over 0.05 eV, but in two it found only a barrier 0.3 or 0.5 eV (5 or 48%) higher. Of eight with a partial or stray path, it lowered one by 1.05 eV (75% of those barriers' mean). Of 11 with no barrier, it gave a saddle in one. ", "Energies are electronic ones, extrapolated to no smearing, with no zero-point, thermal or entropy terms and no spin–orbit coupling. They hold for this slab and coverage, and the slab's size wasn't varied for this case.", "The usual search tries only some starts, at nearby pairs of sites, so for a dissociation it can miss a much easier route, such as an attack from another side or by a farther atom."], "doubts": ["This slab is the plain cut of the crystal's low-temperature form, and leaves out any reconstruction of the real face."], "reacting_bonds": {"mechanism_searched": "One C–Cl bond parts. The halves were drawn towards open atoms of the surface, but are free to end anywhere, or to part further.", "site_and_mechanism": "with Cl drawn to Ti and C to O", "bonds_to_break": ["Cl109–C105"], "pairs_that_the_search_drew_together": ["Ti81–Cl109", "O89–C105"]}, "outcome": "One saddle was found on the path.", "values": [{"quantity": "barrier", "definition": "The energy of the saddle less that of the path's start.", "eV": {"r²SCAN+rVV10": 1.31, "HSE06-D3(BJ)": 1.5, "rev-vdW-DF2": 1.26, "RPBE": 1.5, "ωB97M-V": 1.54}, "agreement": "The slab's 4 methods with dispersion span 0.28 eV, or 21% of r²SCAN+rVV10's value.", "zero_point_term_to_add_eV": {"r²SCAN+rVV10": -0.02}}, {"quantity": "saddle's energy from the gas", "definition": "The energy of the saddle less that of the reactants apart. It's negative where the saddle lies below the gas's level.", "eV": {"r²SCAN+rVV10": 0.65, "HSE06-D3(BJ)": 0.79, "rev-vdW-DF2": 0.7, "RPBE": 1.49, "ωB97M-V": 0.87}, "agreement": "The slab's 4 methods with dispersion agree on the sign, and span 0.22 eV, or 34% of r²SCAN+rVV10's value. RPBE, without dispersion, has the same sign as r²SCAN+rVV10.", "zero_point_term_to_add_eV": {"r²SCAN+rVV10": 0.03}}, {"quantity": "reverse barrier", "definition": "The energy of the saddle less that of the path's end.", "eV": {"r²SCAN+rVV10": 2.13, "HSE06-D3(BJ)": 2.38, "rev-vdW-DF2": 1.98, "RPBE": 2.11, "ωB97M-V": 2.39}, "agreement": "The slab's 4 methods with dispersion span 0.41 eV, or 19% of r²SCAN+rVV10's value.", "zero_point_term_to_add_eV": {"r²SCAN+rVV10": -0.03}}, {"quantity": "adsorption energy", "definition": "The energy of the path's start less that of the reactants apart. It's negative where the gas binds, before it reacts. Only places near the reacting sites were searched.", "eV": {"r²SCAN+rVV10": -0.66, "HSE06-D3(BJ)": -0.71, "rev-vdW-DF2": -0.55, "RPBE": -0.01, "ωB97M-V": -0.67}, "agreement": "The slab's 4 methods with dispersion agree on the sign, and span 0.16 eV, or 24% of r²SCAN+rVV10's value.", "zero_point_term_to_add_eV": {"r²SCAN+rVV10": 0.04}}, {"quantity": "reaction energy", "definition": "The energy of the path's end less that of the reactants apart. It's negative where the step releases energy. The product is the minimum in which this path ends, and may not be the lowest.", "eV": {"r²SCAN+rVV10": -1.48, "HSE06-D3(BJ)": -1.59, "rev-vdW-DF2": -1.28, "RPBE": -0.62, "ωB97M-V": -1.53}, "agreement": "The slab's 4 methods with dispersion agree on the sign, and span 0.31 eV, or 21% of r²SCAN+rVV10's value. RPBE, without dispersion, has the same sign as r²SCAN+rVV10.", "zero_point_term_to_add_eV": {"r²SCAN+rVV10": 0.06}}], "rate_constants": {"about": "log₁₀ of rates in s⁻¹ over one saddle at one site, by harmonic transition-state theory. Each takes its method's energies, and r²SCAN+rVV10's quantum vibrations of the atoms that the zero-point terms cover, with those under 50 cm⁻¹ raised to that. The spread is that of the methods with dispersion. It isn't the whole error, since tunnelling, other paths, anharmonic motion and the other atoms' entropy are left out. None is given where a barrier is too low for the theory, or from a molecule that the method binds by under 3kT. They haven't been checked against measurements, and aren't rates of growth or etching.", "tables": [{"of": "From the gas over the saddle. It's for a free site and an ideal gas at 1 Torr, and holds while adsorbed molecules mostly desorb again. None is given where they would mostly fill the site.", "rates": [{"celsius": 25, "log10_per_second": {"r²SCAN+rVV10": -10.5, "HSE06-D3(BJ)": null, "rev-vdW-DF2": -11.4, "RPBE": -24.7, "ωB97M-V": -14.2}}, {"celsius": 250, "log10_per_second": {"r²SCAN+rVV10": -5.4, "HSE06-D3(BJ)": -6.8, "rev-vdW-DF2": -5.9, "RPBE": -13.5, "ωB97M-V": -7.5}, "spread_in_decades": 2.1}, {"celsius": 600, "log10_per_second": {"r²SCAN+rVV10": -2.5, "HSE06-D3(BJ)": -3.3, "rev-vdW-DF2": -2.8, "RPBE": -7.4, "ωB97M-V": -3.8}, "spread_in_decades": 1.3}]}, {"of": "From the path's start over the saddle. The molecule can desorb instead, so this doesn't rank gases by how readily they react.", "rates": [{"celsius": 25, "log10_per_second": {"r²SCAN+rVV10": -10.1, "HSE06-D3(BJ)": -13.3, "rev-vdW-DF2": -9.3, "RPBE": null, "ωB97M-V": -14.0}, "spread_in_decades": 4.7}, {"celsius": 250, "log10_per_second": {"r²SCAN+rVV10": -0.7, "HSE06-D3(BJ)": -2.6, "rev-vdW-DF2": -0.2, "RPBE": null, "ωB97M-V": -2.9}, "spread_in_decades": 2.7}, {"celsius": 600, "log10_per_second": {"r²SCAN+rVV10": 4.3, "HSE06-D3(BJ)": 3.2, "rev-vdW-DF2": 4.6, "RPBE": null, "ωB97M-V": 3.0}, "spread_in_decades": 1.6}]}, {"of": "Backwards from the path's end over the saddle.", "rates": [{"celsius": 25, "log10_per_second": {"r²SCAN+rVV10": -23.4, "HSE06-D3(BJ)": -27.7, "rev-vdW-DF2": -20.9, "RPBE": -23.0, "ωB97M-V": -27.8}, "spread_in_decades": 6.9}, {"celsius": 250, "log10_per_second": {"r²SCAN+rVV10": -8.1, "HSE06-D3(BJ)": -10.5, "rev-vdW-DF2": -6.7, "RPBE": -7.8, "ωB97M-V": -10.6}, "spread_in_decades": 3.9}, {"celsius": 600, "log10_per_second": {"r²SCAN+rVV10": 0.1, "HSE06-D3(BJ)": -1.3, "rev-vdW-DF2": 1.0, "RPBE": 0.3, "ωB97M-V": -1.4}, "spread_in_decades": 2.4}]}]}, "notes": ["A separate search over sites and conformers found no product of this equation alone that lies more than 0.05 eV below this path's."], "states": {"about": "All of these are r²SCAN+rVV10's, unless a key names another method. An atom's number is its place in the cell, and a bonded neighbour is any atom within about 1.3 times the sum of the covalent radii, which at a saddle can be a mere contact. Energies count from the surface before the step, with any arriving gas far away. An imaginary wavenumber is from DFT's curvature along a direction that the optimiser's model gave, so its size is a lower limit. Stiff vibrations are the harmonic ones above 1300 cm⁻¹, of the atoms around the reacting bonds alone. A slab's gap and edges are those of the whole thin slab at its k-points, surface states and underside included, so they aren't the material's own. Those points omit Γ, so they can overstate even the slab's gap, and serve only to compare states. Where a molecule has no bound empty level, its LUMO is a state of its box. The dipole is the whole cell's, and is positive where its positive end is on top.", "in_order": [{"state": "the surface before the step", "is": "a minimum", "bonded_neighbours_Å": {"Ti81": "O89 1.85, O77 1.85, O101 1.86, O97 2.04, O93 2.05", "O89": "Ti81 1.85, Ti85 2.05, Sr65 2.65, Sr69 2.70"}, "bader_charges_e": {"Ti81": 2.29, "O89": -1.25}, "gap_eV": {"r²SCAN+rVV10": 1.88, "HSE06-D3(BJ)": 3.03}, "band_edges_from_the_vacuum_eV": {"r²SCAN+rVV10": {"highest_filled": -5.65, "lowest_empty": -3.76}, "HSE06-D3(BJ)": {"highest_filled": -6.31, "lowest_empty": -3.28}}, "dipole_e_Å": 0.0}, {"state": "the arriving gas", "is": "a molecule of CH₃Cl", "lengths_Å": {"Cl109–C105": 1.78}, "stiff_vibrations_per_cm": [1375, 1478, 1479, 3071, 3168, 3169], "bonded_neighbours_Å": {"C105": "H108 1.09, H107 1.09, H106 1.09, Cl109 1.78", "Cl109": "C105 1.78"}, "bader_charges_e": {"C105": 0.17, "Cl109": -0.3}, "homo_lumo_gap_eV": {"r²SCAN+rVV10": 7.02, "HSE06-D3(BJ)": 7.53}}, {"state": "the path's start", "is": "a minimum", "energy_eV": -0.66, "lengths_Å": {"Cl109–C105": 1.8, "Ti81–Cl109": 2.66, "O89–C105": 3.15}, "stiff_vibrations_per_cm": [1366, 1465, 1471, 3064, 3174, 3179], "bonded_neighbours_Å": {"Ti81": "O89 1.85, O101 1.85, O77 1.91, O93 2.06, O97 2.07, Cl109 2.66", "O89": "Ti81 1.85, Ti85 2.06, Sr65 2.64, Sr69 2.67", "C105": "H106 1.09, H107 1.09, H108 1.09, Cl109 1.80", "Cl109": "C105 1.80, Ti81 2.66"}, "bader_charges_e": {"Ti81": 2.29, "O89": -1.24, "C105": 0.13, "Cl109": -0.31, "sum over the atoms from the gas": 0.04}, "gap_eV": {"r²SCAN+rVV10": 1.89, "HSE06-D3(BJ)": 3.04}, "dipole_e_Å": 0.22}, {"state": "the saddle", "is": "a saddle", "energy_eV": 0.65, "lengths_Å": {"Cl109–C105": 2.34, "Ti81–Cl109": 2.51, "O89–C105": 2.66}, "imaginary_wavenumber_per_cm": 521, "stiff_vibrations_per_cm": [1357, 1426, 3114, 3289, 3411], "bonded_neighbours_Å": {"Ti81": "O101 1.83, O89 1.83, O77 2.03, O93 2.08, O97 2.12, Cl109 2.51", "O89": "Ti81 1.83, Ti85 2.12, Sr69 2.52, Sr65 2.57", "C105": "H108 1.06, H107 1.07, H106 1.08", "Cl109": "Ti81 2.51"}, "bader_charges_e": {"Ti81": 2.3, "O89": -1.24, "C105": 0.12, "Cl109": -0.54, "sum over the atoms from the gas": -0.11}, "gap_eV": {"r²SCAN+rVV10": 1.89, "HSE06-D3(BJ)": 3.04}, "dipole_e_Å": -0.14}, {"state": "the path's end", "is": "a minimum", "energy_eV": -1.48, "lengths_Å": {"Cl109–C105": 3.92, "Ti81–Cl109": 2.27, "O89–C105": 2.94}, "stiff_vibrations_per_cm": [1434, 1467, 1538, 2825, 2985, 3081], "bonded_neighbours_Å": {"Ti81": "O89 1.85, O101 1.87, O97 2.11, O93 2.12, O77 2.18, Cl109 2.27", "O89": "Ti81 1.85, Ti85 2.05, Sr65 2.60, Sr69 2.60", "C105": "H108 1.09, H106 1.10, H107 1.11, O102 1.42, Ti85 2.66", "Cl109": "Ti81 2.27"}, "bader_charges_e": {"Ti81": 2.3, "O89": -1.24, "C105": 0.53, "Cl109": -0.64, "sum over the atoms from the gas": -0.09}, "gap_eV": {"r²SCAN+rVV10": 1.88, "HSE06-D3(BJ)": 3.04}, "dipole_e_Å": -0.27}]}, "structures": {"about": "Positions in Å of the reacting groups and the atoms that hold them, with the vacuum along +z. The minima and saddles are r²SCAN+rVV10's. The slab is periodic in its plane, so two bonded atoms may be printed a cell apart.", "the path's start": "Sr65 2.72 -0.01 11.95; Sr69 -0.02 2.73 11.95; O77 2.76 2.76 11.85; Ti81 2.66 2.76 13.76; Ti85 -0.08 -0.02 13.69; O89 1.42 1.39 13.77; O93 4.19 4.13 13.76; O97 4.17 1.35 13.75; O101 1.43 4.14 13.77; O102 1.44 -1.36 13.83; C105 2.66 0.79 16.60; H106 3.31 0.49 17.43; H107 1.62 0.59 16.83; H108 2.96 0.32 15.66; Cl109 2.85 2.56 16.40", "the saddle": "Sr65 2.75 0.03 11.92; Sr69 0.00 2.73 11.94; O77 2.79 2.84 11.83; Ti81 2.64 2.77 13.86; Ti85 -0.09 -0.05 13.68; O89 1.41 1.44 13.59; O93 4.20 4.15 13.78; O97 4.18 1.34 13.67; O101 1.44 4.16 13.80; O102 1.49 -1.30 14.18; C105 2.19 0.04 15.70; H106 2.48 -0.60 16.53; H107 1.21 0.46 15.73; H108 2.88 0.22 14.91; Cl109 2.79 2.21 16.31", "the path's end": "Sr65 2.73 0.04 11.98; Sr69 0.03 2.76 11.95; O77 2.76 2.76 11.82; Ti81 2.62 2.75 14.00; Ti85 -0.15 0.04 13.70; O89 1.38 1.41 13.72; O93 4.19 4.15 13.70; O97 4.16 1.34 13.71; O101 1.42 4.15 13.73; O102 1.49 -1.27 14.09; C105 1.58 -0.94 15.46; H106 1.54 -1.84 16.09; H107 0.71 -0.32 15.80; H108 2.47 -0.34 15.67; Cl109 2.78 2.71 16.26"}, "run_times": ["search for the step's paths with the learned potential PET-MAD and D3(BJ) (109 atoms): 1,998 s on 16 vCPUs (AMD EPYC).", "starts for a second search with the learned potential PET-MAD and D3(BJ) (109 atoms): 413 s on 8 vCPUs (AMD EPYC).", "searches for saddles and their ends with a learned potential, and not DFT (109 atoms): 36 s on one shared H100.", "single points on a second search's paths with the learned potential PET-MAD and D3(BJ) (109 atoms): 119 s on 4 vCPUs (AMD EPYC).", "r²SCAN+rVV10 relaxation, with the learned potential PET-MAD choosing the steps, 7 runs (104 to 109 atoms): 83 to 258 s each on 16 vCPUs (AMD EPYC, AMD EPYC 9755).", "r²SCAN+rVV10 single point, with a search for lower electronic states, 10 runs (104 to 109 atoms): 251 to 1,085 s each on 16 vCPUs (AMD EPYC, AMD EPYC 9755, Intel Xeon).", "r²SCAN+rVV10 relaxation of a molecule in the DFT code, with the learned potential PET-MAD choosing the steps (5 atoms): 13 s on 8 vCPUs (AMD EPYC).", "r²SCAN+rVV10 single point of a molecule in the DFT code, with a search for lower electronic states (5 atoms): 18 s on 8 vCPUs (AMD EPYC).", "r²SCAN+rVV10 search for saddles and their ends in the DFT code, with the learned potential PET-MAD choosing the steps (109 atoms): 5,898 s on 16 vCPUs (AMD EPYC 9755).", "rev-vdW-DF2 single point of a molecule in the DFT code, with a search for lower electronic states (5 atoms): 14 s on 8 vCPUs (AMD EPYC).", "RPBE single point of a molecule in the DFT code, with a search for lower electronic states (5 atoms): 7 s on 8 vCPUs (AMD EPYC).", "HSE06-D3(BJ) single point of a molecule in the DFT code, with a search for lower electronic states (5 atoms): 18 s on 8 vCPUs (AMD EPYC).", "ωB97M-V single point of a molecule in the DFT code, with a search for lower electronic states (5 atoms): 40 s on 8 vCPUs (AMD EPYC).", "rev-vdW-DF2 single point, with a search for lower electronic states (104 atoms): 107 s on 16 vCPUs (AMD EPYC).", "RPBE single point, with a search for lower electronic states (104 atoms): 116 s on 16 vCPUs (Intel Xeon).", "HSE06-D3(BJ) single point, with a search for lower electronic states (104 atoms): 2,440 s on 16 vCPUs (Intel Xeon).", "ωB97M-V single point, with a search for lower electronic states (104 atoms): 7,190 s on 16 vCPUs (AMD EPYC 9755).", "rev-vdW-DF2 single points on 3 structures in the DFT code, with a search for lower electronic states (109 atoms): 744 s on 16 vCPUs (Intel Xeon).", "RPBE single points on 3 structures in the DFT code, with a search for lower electronic states (109 atoms): 327 s on 16 vCPUs (Intel Xeon).", "HSE06-D3(BJ) single points on 3 structures in the DFT code, with a search for lower electronic states (109 atoms): 6,071 s on 16 vCPUs (Intel Xeon).", "a run of the DFT code that needed more memory (109 atoms): 8,980 s on 16 vCPUs (Intel Xeon).", "ωB97M-V single points on 3 structures in the DFT code, with a search for lower electronic states (109 atoms): 236 s on one H100.", "r²SCAN+rVV10 force constants by finite differences in the DFT code, 4 runs (104 to 109 atoms): 1,973 to 3,032 s each on 16 vCPUs (AMD EPYC 9755).", "r²SCAN+rVV10 force constants by finite differences in the DFT code (5 atoms): 79 s on 8 vCPUs (AMD EPYC)."]}